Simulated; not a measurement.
{"formula": "TlNi2S2", "space_group": "I4/mmm", "property": "relaxed structure and formation energy", "method": {"name": "r²SCAN", "program": "our DFT code", "known_error": "On magnetic metals in our tests, it missed measured formation enthalpies by 0.08 eV per atom and volumes by 2% on average. Its competing phases and elements may have used one too. Put on one zero, their energies agreed within 0.13 meV per atom in nine of ten, but about one magnetic run in fifty ended in another state."}, "notes": ["DFT took every step of the relaxation. No distortion of lower symmetry was looked for, except any that an order of spins or orbitals brings, so the crystal may be unstable against one.", "The values with spin–orbit coupling rest on a further run, with no atom moved and the spins started along c. All the others leave it out. In our tests on six compounds, our DFT code and VASP differed by 0.01 eV per atom on average in the coupling's effect on the formation energy.", "The hull is built from a list of measured and predicted phases of these elements, in the same method. Most of those were relaxed by a learned potential and then loosely by DFT, which in a few left the potential's cell as it was.", "In our tests the cohesive energies of 22 transition metals missed by 0.4 eV per atom on average, and a compound carries its elements' errors in proportion.", "Without spin–orbit coupling, which lowers free atoms of Tl, Pb, Bi and Po, the cohesive energy is too high.", "The states at the Fermi level are averaged over about 0.1 eV.", "Our list of phases has no other structure of this formula, so none was compared.", "r²SCAN can give a metal moments that are too large, or that the real one lacks, and can choose the wrong order."], "caution": "Some of these results are doubtful; see the notes after them.", "values": {"formation_energy_eV_per_atom": -0.394, "energy_above_hull_meV_per_atom": 55, "cohesive_energy_eV_per_atom": 3.85, "band_gap_eV": 0.0, "states_at_fermi_level_per_eV_per_atom": 0.66, "unenhanced_sommerfeld_coefficient_mJ_per_K2_per_mol_of_atoms": 1.57, "density_g_per_cm3": 6.97, "volume_Å3_per_atom": 18.38, "magnetic_order": "antiferromagnetic", "kind_of_order_is_decided_in_this_method": false, "net_moment_μB_per_formula_unit": 0.0, "formation_energy_with_spin_orbit_eV_per_atom": -0.365, "band_gap_with_spin_orbit_eV": 0.0, "states_at_fermi_level_with_spin_orbit_per_eV_per_atom": 0.67, "dimensions_of_bonding": 3, "is_polar": false, "nearest_neighbours_Å": {"Ni–S": 2.27, "Tl–S": 3.32}, "neighbours": {"Tl": "8 S at 3.32 Å and 4 Tl at 3.67 Å [TlS₈ cube]", "Ni": "4 S at 2.27 Å and 4 Ni at 2.60 Å [NiS₄ tetrahedron]", "S": "4 Ni at 2.27 Å and 4 Tl at 3.32 Å"}, "shortest_distances_of_other_pairs_Å": {"Tl–Ni": 3.87}, "lowest_mixture_of_other_formulas": [{"formula": "Ni3S2", "space_group": "R32", "share_of_atoms": 0.5, "formation_energy_eV_per_atom": -0.432, "structure_is_from": "the Materials Project"}, {"formula": "Tl2Ni3S4", "space_group": "Fmmm", "share_of_atoms": 0.3, "formation_energy_eV_per_atom": -0.485, "structure_is_from": "OQMD"}, {"formula": "Tl2S", "space_group": "P3", "share_of_atoms": 0.2, "formation_energy_eV_per_atom": -0.436, "structure_is_from": "the Materials Project"}], "energy_above_that_mixture_meV_per_atom": 55}, "measured": ["Measured at an unlisted temperature: a = 3.792 Å and c = 12.770 Å (Monatshefte für Chemie 109, 1049, 1978; COD 1538745). The relaxed volume is 0.1% larger. In the measured cell, the relaxed fractional coordinates put every atom within 0.15 Å of its measured place. One Ni atom's 4 nearest S in the measured crystal lie at a mean of 2.36 Å, and in the relaxed one the same atoms lie at a mean of 2.27 Å. One Ni atom's 4 nearest Ni in the measured crystal lie at a mean of 2.68 Å, and in the relaxed one the same atoms lie at a mean of 2.60 Å. Either the calculation or the measurement may be at fault, since published coordinates are often much less sure than the cell.", "The measured resistivity is 92 μΩ cm, along c, at 300 K, by electrical transport, on a single crystal (Wang et al., arXiv:1305.1033, 2013).", "The measured resistivity is 68 μΩ cm, in the basal plane, at 300 K, by electrical transport, on a single crystal (Wang et al., arXiv:1305.1033, 2013).", "The measured superconducting critical temperature is 2.3 K, by resistivity, susceptibility and heat capacity, on a single crystal (Wang et al., arXiv:1305.1033, 2013).", "The measured Sommerfeld coefficient is 30.57 mJ/K² per mole of formula units, below 6 K, from the heat capacity, on a single crystal (Wang et al., arXiv:1305.1033, 2013).", "Measured: Sommerfeld coefficient 6.11 mJ/(K² mol of atoms) (below 6 K, from the heat capacity, on a single crystal).", "Measured: band gap 0 eV (ThCr2Si2-type tetragonal, metallic, no gap).", "Measured: volume 18.36 Å³/atom (diffraction)."], "structure": {"cell": {"a": 3.671, "c": 13.64}, "sites": [["Tl", "2a", 0, 0, 0], ["Ni", "4d", 0, 0.5, 0.25], ["S", "4e", 0, 0, 0.3484]], "relaxed_in": "r²SCAN", "before_relaxation": {"source": "a measured one from the Crystallography Open Database", "space_group": "I4/mmm", "cell": {"a": 3.792, "c": 12.77}, "sites": [["Tl", "2a", 0, 0, 0], ["Ni", "4d", 0, 0.5, 0.25], ["S", "4e", 0, 0, 0.36]]}}, "notes_on_the_results": {"notes": ["Its cell's c ends 7% longer than in the measured structure from which it began, which is beyond the usual error.", "Through its 8 S, Tl shares faces with 4 Tl, edges with 4 Tl and 8 Ni, and corners with 16 Ni. Through its 4 S, Ni shares edges with 4 Tl and 4 Ni, and corners with 8 Tl and 4 Ni (Ni–S–Ni 108°).", "Started from a learned potential's guess instead, DFT relaxes the crystal into another form, which isn't clearly lower.", "The formation energy is relative to hcp Tl, ferromagnetic fcc Ni and orthorhombic S₈.", "The magnetic order is undecided, since the lowest states are too close to rank with confidence."]}, "run_times": {"relaxation_and_ground_state": ["Our DFT code, r²SCAN single point, 20 runs: from 4 s to 43 s (both of those: 5 atoms, 576 k-points, spin-polarised, light settings) on 4 vCPUs, summing to 4.7 min.", "Our DFT code, r²SCAN single point, 4 runs (spin-polarised, light settings): from 6 s (10 atoms, 288 k-points) to 11 s (20 atoms, 128 k-points) on 16 vCPUs (AMD EPYC), summing to 32 s.", "Our DFT code, r²SCAN relaxation, 11 runs: from 6 s (5 atoms, 147 k-points, spin-polarised, 5 steps) to 69 s (5 atoms, 1,024 k-points, spin-polarised, 5 steps) on 4 vCPUs, summing to 4.8 min.", "Our DFT code, r²SCAN relaxation, 6 runs (spin-polarised): from 10 s (5 atoms, 1,125 k-points, 6 steps) to 16 s (10 atoms, 512 k-points, 4 steps) on 16 vCPUs (AMD EPYC), summing to 77 s.", "Our DFT code, r²SCAN single point (5 atoms, 512 k-points, spin-polarised, light settings): 66 s on 4 vCPUs (AMD EPYC).", "Our DFT code, r²SCAN single point with band energies (10 atoms, 512 k-points, bands at 141 k-points, spin-polarised): 15 s on 16 vCPUs (AMD EPYC).", "Our DFT code, r²SCAN single point with density of states (10 atoms, 128 k-points, 1,024-point k-mesh for the density of states, spin-polarised): 11 s on 16 vCPUs (AMD EPYC).", "Our DFT code, r²SCAN+SOC single point with density of states (10 atoms, 128 k-points, 1,024-point k-mesh for the density of states): 2.0 min on 16 vCPUs (AMD EPYC).", "Together these used 1.8 vCPU-hours."]}}